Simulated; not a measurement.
{"formula": "Hf2Cu2GeSiAs2", "space_group": "P-4m2", "property": "relaxed structure and formation energy", "method": {"name": "r²SCAN", "program": "dft", "known_error": "On compounds other than oxides and halides in our tests, it missed measured formation enthalpies by 0.06 eV per atom and volumes by 1.6% on average. Its competing phases and elements may have used any of our builds. Put on one zero, their energies agreed within 0.13 meV per atom in nine of ten, but about one magnetic run in fifty ended in another state."}, "notes": ["A learned potential took the relaxation's first steps, and DFT finished it. No distortion of lower symmetry was looked for, except any that an order of spins or orbitals brings, so the crystal may be unstable against one.", "The values with spin–orbit coupling rest on a further run, with no atom moved. All the others leave it out.", "The hull is built from a list of measured and predicted phases of these elements, in the same method. Most of those were relaxed by a learned potential and then loosely by DFT, which in a few left the potential's cell as it was.", "In our tests the cohesive energies of 22 transition metals missed by 0.4 eV per atom on average, and a compound carries its elements' errors in proportion.", "The states at the Fermi level are averaged over about 0.1 eV.", "A label such as Cu1 counts that element's sites, in the structure's order.", "Our list of phases has no other structure of this formula, so none was compared."], "values": {"formation_energy_eV_per_atom": -0.57, "energy_above_hull_meV_per_atom": 31, "cohesive_energy_eV_per_atom": 4.92, "band_gap_eV": 0.0, "states_at_fermi_level_per_eV_per_atom": 0.14, "unenhanced_sommerfeld_coefficient_mJ_per_K2_per_mol_of_atoms": 0.33, "density_g_per_cm3": 9.47, "volume_Å3_per_atom": 16.1, "magnetic_order": "none", "formation_energy_with_spin_orbit_eV_per_atom": -0.567, "band_gap_with_spin_orbit_eV": 0.0, "states_at_fermi_level_with_spin_orbit_per_eV_per_atom": 0.14, "dimensions_of_bonding": 3, "is_polar": false, "nearest_neighbours_Å": {"Cu–As": 2.51, "Ge–Si": 2.58, "Hf–As": 2.76}, "neighbours": {"Hf": "4 As at 2.76 Å, 2 Ge at 2.81 Å, 2 Si at 2.81 Å, 4 Cu at 3.25 Å and 4 Hf at 3.65 Å", "Cu1": "4 As at 2.51 Å, 4 Cu at 2.58 Å and 4 Hf at 3.25 Å [CuAs₄ tetrahedron, angles 94 to 118°]", "Cu2": "4 As at 2.51 Å, 4 Cu at 2.58 Å and 4 Hf at 3.25 Å [CuAs₄ tetrahedron, angles 94 to 118°]", "Ge": "4 Si at 2.58 Å and 4 Hf at 2.81 Å", "Si": "4 Ge at 2.58 Å and 4 Hf at 2.81 Å", "As": "4 Cu at 2.51 Å and 4 Hf at 2.76 Å"}, "shortest_distances_of_other_pairs_Å": {"Ge–Ge": 3.65, "Si–Si": 3.65}, "lowest_mixture_of_other_formulas": [{"formula": "HfAs", "space_group": "P6_3/mmc", "share_of_atoms": 0.5, "formation_energy_eV_per_atom": -1.151, "structure_is_from": "the Materials Project"}, {"formula": "Cu4Si", "space_group": "P2_13", "share_of_atoms": 0.312, "formation_energy_eV_per_atom": -0.081, "structure_is_from": "our own calculations"}, {"formula": "Ge", "share_of_atoms": 0.125}, {"formula": "Si", "share_of_atoms": 0.062}], "energy_above_that_mixture_meV_per_atom": 31}, "structure": {"cell": {"a": 3.653, "c": 9.651}, "sites": [["Hf", "2g", 0, 0.5, 0.2785], ["Cu", "1a", 0, 0, 0], ["Cu", "1b", 0.5, 0.5, 0], ["Ge", "1c", 0.5, 0.5, 0.5], ["Si", "1d", 0, 0, 0.5], ["As", "2g", 0, 0.5, 0.8221]], "relaxed_in": "r²SCAN", "before_relaxation": {"source": "a calculated one from the Open Quantum Materials Database", "space_group": "P-4m2", "cell": {"a": 3.686, "c": 9.626}, "sites": [["Hf", "2g", 0, 0.5, 0.2774], ["Cu", "1a", 0, 0, 0], ["Cu", "1b", 0.5, 0.5, 0], ["Ge", "1c", 0.5, 0.5, 0.5], ["Si", "1d", 0, 0, 0.5], ["As", "2g", 0, 0.5, 0.819]]}}, "notes_on_the_results": {"notes": ["Through its 4 As, Hf shares edges with 4 Hf and 4 Cu, and corners with 4 Hf (Hf–As–Hf 139°) and 8 Cu. Through its 4 As, each Cu shares edges with 4 Hf and 4 Cu, and corners with 8 Hf and 4 Cu (Cu–As–Cu 94°). That count leaves out Ge and Si.", "The formation energy is relative to hcp Hf, fcc Cu, diamond Ge, diamond Si and black As (not its usual form).", "No lower state came from starting with parallel spins.", "It has no gap, as the valence and conduction bands overlap, by at least 0.66 eV.", "With spin–orbit coupling it has no gap, as the valence and conduction bands overlap by at least 0.65 eV. Without it there is none, as they overlap by at least 0.66 eV. The two overlaps come from different k-points, so a change in them needn't all be the coupling's."]}, "run_times": {"relaxation_and_ground_state": ["The learned potential PET-MAD, first guess at the structure, which DFT may not use (8 atoms): 14 s on 4 vCPUs (AMD EPYC).", "r²SCAN single point, 5 runs (8 atoms): from 12 s (256 k-points, light settings) to 25 s (726 k-points) on 4 vCPUs (AMD EPYC), summing to 85 s.", "r²SCAN relaxation (8 atoms, 294 k-points, 6 steps): 29 s on 4 vCPUs (AMD EPYC).", "r²SCAN single point with band energies, 3 runs (8 atoms, 324 k-points): from 12 s (bands at 20 k-points) to 29 s (bands at 164 k-points) on 4 vCPUs (AMD EPYC), summing to 61 s.", "r²SCAN single point with band energies (8 atoms, 324 k-points, bands at 547 k-points): 16 s on 16 vCPUs (AMD EPYC).", "r²SCAN single point with density of states (8 atoms, 128 k-points, 1,024-point k-mesh for the density of states): 15 s on 4 vCPUs (AMD EPYC).", "r²SCAN+SOC single point with density of states (8 atoms, 128 k-points, 1,024-point k-mesh for the density of states): 22 s on 16 vCPUs (Intel Xeon).", "r²SCAN+SOC single point with band energies (8 atoms, 128 k-points, bands at 14 k-points): 32 s on 4 vCPUs (AMD EPYC).", "Together these used 26 vCPU-minutes."]}}